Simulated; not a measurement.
{"formula": "EuMo(PO4)2", "space_group": "P-1", "property": "band gap", "method": {"name": "HSE06, without phonons or spin–orbit coupling", "program": "dft", "known_error": "In our tests HSE06 and r²SCAN disagreed on which magnets are half-metals, as on Co₂MnSi and Co₂FeSi, and we have no test of one spin's gap against measurement."}, "notes": ["HSE06 exaggerates a metal's splitting of the spins, and can make a half-metal of one that really has no such gap, or no moments.", "The calculation keeps the crystal's symmetry, so it could miss a gap that needs orbitals or charges to order, or atoms to pair.", "Spin–orbit coupling, which is left out, can open a gap in a partly filled 4d or 5d shell.", "An atomic sphere holds only a third to three quarters of a 4d or 5d ion's spin.", "The remaining notes are on the crystal's structure and ground state.", "r²SCAN can make the volume of a compound of divalent Eu 5% too small. It also binds trivalent Eu too weakly, by about 0.6 eV for each Eu atom beyond its usual error, in our test against measurement.", "r²SCAN+U can choose the wrong magnetic order, or give one to a crystal that really has none."], "caution": "The crystal's structure or ground state is in some doubt; see the notes after the results.", "structure": {"cell": {"a": 4.843, "b": 7.312, "c": 8.788, "alpha": 91.27, "beta": 97.17, "gamma": 92.08}, "sites": [["Eu", "2i", 0.2359, 0.4863, 0.2264], ["Mo", "2i", 0.2652, 0.9891, 0.2641], ["P", "2i", 0.1928, 0.7646, 0.5711], ["P", "2i", 0.2989, 0.2211, 0.9379], ["O", "2i", 0.097, 0.218, 0.3711], ["O", "2i", 0.1039, 0.067, 0.8672], ["O", "2i", 0.1598, 0.7558, 0.3922], ["O", "2i", 0.1882, 0.4138, 0.9272], ["O", "2i", 0.316, 0.5896, 0.6336], ["O", "2i", 0.3584, 0.9438, 0.6177], ["O", "2i", 0.3643, 0.1908, 0.1127], ["O", "2i", 0.4302, 0.7784, 0.1393]], "relaxed_in": "r²SCAN+U (U = 2.7 eV on Mo)", "starting_structure": "a calculated one, made by putting other elements into a structure from the Materials Project or the Crystallography Open Database and relaxing it with the learned potential PET-OMat"}, "values": {"band_gap_eV": 0.0, "gap_of_one_spin_eV": 5.55, "sizes_of_the_largest_moments_within_atomic_spheres_μB": {"Eu": 6.32, "Mo": 1.45}}, "ground_state": {"method": "r²SCAN+U", "program": "dft", "energy_above_hull_meV_per_atom": 8, "band_gap_eV": 0.0, "magnetic_order": "ferromagnetic"}, "notes_on_the_results": {"notes": ["The bands touch, cross or nearly do, so any gap is under 0.05 eV.", "The band edges aren't followed once the gap has closed, so how far the bands overlap or have crossed is unknown.", "It is a half-metal in HSE06: the minority spin has a gap of 5.55 eV, with the Fermi level about 3.1 eV above the gap's lower edge.", "In r²SCAN+U it is a half-metal too.", "The remaining notes are on the crystal's structure and ground state.", "The crystal's relaxation began in space group C2/m with 12 atoms in the primitive cell, and didn't keep that symmetry.", "The crystal lies 8 meV per atom above another structure of this formula, one built by analogy with a form of SrTiP₂O₈, in space group C2/c.", "Its Eu has a moment of about 6 μB, which marks it as trivalent, or nearly so. The real trivalent ion has no moment in its ground state, since its orbital moment, which is left out here, cancels its spin. r²SCAN+U also puts its one empty majority-spin 4f level at or just above the Fermi level, which closes any real gap or makes it far too narrow.", "The ground state's Fermi level lies about 0.2 eV below a gap of about 3.1 eV, with 2 holes between them for every 24 atoms. r²SCAN puts europium's filled 4f states too high, which often closes a gap, and then makes its magnetic order unreliable. In that functional the crystal's electrons nearly fill whole bands, so the real one may well be a semiconductor."]}, "run_times": {"this_property": ["HSE06 single point with band energies, 2 runs (24 atoms, 63 k-points, bands at 15 k-points, spin-polarised): 6.6 to 6.7 min each on 32 vCPUs (Intel Xeon).", "PBEsol+U single point, 2 runs (24 atoms, 12 k-points, spin-polarised): 29 to 46 s each on 4 vCPUs (AMD EPYC).", "PBEsol+U search for the lowest filling of the orbitals (24 atoms, 12 k-points, spin-polarised, light settings): 3.9 min on 4 vCPUs (Intel Xeon).", "Together these used 7.4 vCPU-hours."]}}